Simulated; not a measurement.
{"formula": "C16H24AgKN4O12", "space_group": "I4/m", "property": "band gap under pressure", "method": {"name": "r²SCAN+rVV10, from cells of slightly less and more volume with the shape and atoms relaxed, at 0 K", "program": "dft", "known_error": "In our tests of r²SCAN on nine mostly stiff crystals without moments, the gap's dE/d ln V was on average 1.0 eV from the measured one and its dE/dP 7 meV per GPa, though a soft crystal's error per GPa can be many times that."}, "notes": ["Its molecules, chains or layers are only weakly bound to one another, so the modulus, and any slope per GPa, is rough.", "The remaining notes are on the crystal's structure and ground state.", "r²SCAN+rVV10 puts Cu's and Ag's filled d levels too high, so such a compound's gap is typically 0.6 to 1.1 eV too narrow, and can close."], "values": {"gap_slope_with_pressure_meV_per_GPa": 97.5, "gap_slope_with_log_volume_eV": -1.96, "least_direct_gap_slope_with_log_volume_eV": -1.96, "hydrostatic_bulk_modulus_GPa": 20.1}, "structure": {"cell": {"a": 11.242, "c": 8.331}, "sites": [["K", "2a", 0, 0, 0], ["Ag", "2b", 0, 0, 0.5], ["C", "16i", 0.0877, 0.2288, 0.3638], ["C", "16i", 0.1335, 0.3506, 0.4085], ["O", "8h", 0.1445, 0.3568, 0], ["O", "16i", 0.0735, 0.1898, 0.2275], ["N", "8h", 0.3337, 0.5641, 0], ["H", "16i", 0.0737, 0.4175, 0.3586], ["H", "16i", 0.1211, 0.3064, 0.0898], ["H", "16i", 0.1362, 0.7213, 0.1446]], "relaxed_in": "r²SCAN+rVV10", "starting_structure": "a measured one from the Crystallography Open Database"}, "ground_state": {"method": "r²SCAN+rVV10", "program": "dft", "energy_above_hull_meV_per_atom": 162, "band_gap_eV": 2.21, "magnetic_order": "none"}, "notes_on_the_results": {"notes": ["With 2% less and more volume (steps of 0.02 in ln V), and the shape and atoms relaxed, the pressure changes by +0.43 and −0.37 GPa, which is a bulk modulus of 20.1 GPa. Each 1% of volume changes a by 0.38% and c by 0.24%.", "The r²SCAN+rVV10 gap changes by +41 meV when squeezed and by −37 meV when stretched, so dE/d ln V is −1.96 eV and dE/dP is 97.5 meV per GPa.", "The gap stays direct, so the least direct gap has nearly the same slope.", "The remaining notes are on the crystal's structure and ground state.", "Its volume ends 6% smaller than in the measured structure from which it began. The calculation leaves out thermal and zero-point expansion."]}, "run_times": {"this_property": ["r²SCAN+rVV10 relaxation in a fixed cell, 5 runs (58 atoms, 96 k-points): from 14 s (1 step) to 43 s (8 steps) on 16 vCPUs (AMD EPYC), summing to 2.4 min.", "r²SCAN+rVV10 single point with band energies, 3 runs (58 atoms, 3×3×3 k-mesh): from 8 s (bands at 9 k-points) to 11 s (bands at 32 k-points) on 16 vCPUs (AMD EPYC), summing to 29 s.", "Together these used 46 vCPU-minutes."]}}